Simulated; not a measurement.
{"formula": "PtSe2O5", "space_group": "C2/c", "property": "electronic permittivity and Born charges", "method": {"name": "HSE06 perturbation theory, with the ions held, on the structure from r²SCAN+rVV10", "program": "dft", "known_error": "In our tests of HSE06 on 19 crystals without moments, the electronic permittivity was typically 2% from the measured one, and at worst 35% too low."}, "notes": ["The indices and the reflectance, at normal incidence, hold well below the gap and above the vibrations, and the polarisability is by Clausius and Mossotti's relation. A single permittivity is a mean over directions, and the single index and the reflectance follow from the mean electronic permittivity. The principal indices are listed lowest first, and the birefringence is their spread.", "Tensors have x along a and y in the plane of a and b, and a Born tensor is that of the atom at its site's listed position, with a row for each direction of the field. An element's sites are numbered in the structure's order.", "The structure's stability wasn't tested in HSE06.", "The values leave out spin–orbit coupling.", "The remaining notes are on the crystal's structure and ground state.", "In our tests on compounds of Rh, Ir, Pd, Pt or Au with oxygen or a halogen, the gap in r²SCAN+rVV10 was typically 30 to 50% narrower than HSE06's, which may itself be too wide."], "caution": "Some of these results are doubtful; see the notes after them.", "values": {"electronic_permittivity": 4.01, "refractive_index": 2.0, "principal_refractive_indices": [1.92, 1.966, 2.115], "birefringence": 0.196, "reflectance_below_the_gap": 0.111, "electronic_polarisability_Å3_per_formula_unit": 13.8, "electronic_permittivity_tensor": [[3.69, 0, -0.07], [0, 3.87, 0], [-0.07, 0, 4.47]], "born_charges_e": [{"site": "Pt", "mean": 1.32, "tensor": [[1.42, -0.39, 0.23], [-0.12, 2.22, 0.29], [0.3, 0.85, 0.33]]}, {"site": "Se", "mean": 3.01, "tensor": [[2.77, -0.84, 0], [-0.56, 2.41, -0.01], [-0.13, -0.27, 3.84]]}, {"site": "O1", "mean": -1.57, "tensor": [[-2.67, 0, -0.47], [0, -0.95, 0], [-0.49, 0, -1.08]]}, {"site": "O2", "mean": -1.39, "tensor": [[-0.79, 0.19, 0.24], [-0.43, -1.58, -0.42], [-0.34, -0.98, -1.8]]}, {"site": "O3", "mean": -1.5, "tensor": [[-1.35, -0.24, -0.13], [-0.64, -1.47, 0.05], [0.57, 0.95, -1.67]]}]}, "structure": {"cell": {"a": 12.019, "b": 5.821, "c": 6.812, "beta": 104.14}, "sites": [["Pt", "4a", 0, 0, 0], ["Se", "8f", 0.1394, 0.3964, 0.3081], ["O", "4e", 0, 0.5265, 0.25], ["O", "8f", 0.1289, 0.2248, 0.1044], ["O", "8f", 0.1284, 0.2261, 0.5058]], "relaxed_in": "r²SCAN+rVV10", "starting_structure": "a guess, made by putting other elements into another crystal's structure, and relaxing or resizing it with learned potentials"}, "ground_state": {"method": "r²SCAN+rVV10", "program": "dft", "energy_above_hull_meV_per_atom": 68, "magnetic_order": "none"}, "notes_on_the_results": {"notes": ["The field's k-mesh was a little too coarse. So the response is corrected by two thirds of the change that r²SCAN shows from that mesh to a converged one, since HSE06's electronic permittivity changed by about that share in our tests. Uncorrected, its mean is 3.98.", "Where the gap without exact exchange is narrow or closed, as it is here, HSE06's electronic permittivity can be far off."]}, "run_times": {"this_property": ["HSE06 single point (16 atoms, 36 k-points): 1.7 min on 16 vCPUs (AMD EPYC).", "HSE06 DFPT permittivity and Born charges with their ground state (16 atoms, 36 k-points): 22 min on 16 vCPUs (AMD EPYC).", "r²SCAN DFPT permittivity and Born charges with their ground state, 2 runs (16 atoms): 2.2 min (36 k-points) and 13 min (96 k-points, 512-point k-mesh for the field's response in a reduced basis) on 16 vCPUs (AMD EPYC).", "Together these used 10 vCPU-hours."]}}